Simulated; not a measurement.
{"film": "amorphous SiO₂", "guest": "Pt", "charge": "0", "method": "Plane-wave PAW DFT in our DFT code, at Γ, in fixed periodic cells with one added atom of the guest. Many starts were proposed by a learned potential, and r²SCAN found every structure here, with a cutoff of 330 eV, coarse grids and a held total spin. Energies are single points at those structures, with a free spin and the program's search for lower electronic states, in r²SCAN, r²SCAN+rVV10 and PBEsol at 570 eV, and in HSE06 and DD-PBE0 at 510 eV. (The cutoffs are smooth, and the program's warnings quote their upper ends, 10% higher.) Another method may prefer another site, spin or path than r²SCAN's. DD-PBE0 is PBE0 with 1/ε∞ of exact exchange, here 0.47. A full shell with a wide gap was tested for a magnetic state only in r²SCAN. There is no spin–orbit coupling, and no thermal or zero-point term. A cell's highest filled and lowest empty Kohn–Sham levels are given where they lie at the guest, shifted for its images, which can put them outside the gap.", "cells": "The film is modelled by 6 periodic cells, with no surface, which were chosen from 12 for a low energy, a wide gap and few dangling bonds. First the learned potential PET-MAD-S 1.6 quenched them from the melt at a median rate of about 80 K/ps, with springs to keep hot anions from pairing. r²SCAN, in an earlier build of our DFT code, then aged each by keeping whichever of over 100 local disturbances lowered it, and r²SCAN+rVV10 relaxed it to zero stress. This record uses 4 of them.", "check_against_measurements": "This film and charge haven't been checked. In the method's main check, which it missed, singly charged ions' barriers in SiO₂ and As₂Se₃ were about a quarter too low. Six looser comparisons were from 56% too low to 31% too high, and four disputed or doubtful measurements were missed by factors of 2 to 9.", "known_errors": "Cells' barriers scatter by a median 21% of their mean. A missed chain leaves a barrier too high, and a missed site too low. Searched twice as hard from another seed, 11 barriers under 2.8 eV moved by a mean of 7% (37% at worst). Higher ones are usually too high: 11 moved by a mean of 12% (39% at worst), mostly downwards. The RPA, at r²SCAN's structures, differed from 113 full shells' barriers by a mean of 4%, and VASP's r²SCAN from 14 barriers by 1%. In cells four times as large, 9 barriers at charge +1 moved by a mean of 1.4%, and 3 other saddles weren't found again. Real films have rarer and deeper traps, and other defects, than a few small cells do.", "film_alone": {"atoms_in_a_cell": {"O": 72, "Si": 36}, "density_g_per_cm3": 2.24, "r²SCAN_permittivity_at_Γ_as_a_median_of_three_cells": {"static": 3.82, "optical": 2.14}, "gap_at_Γ_eV": {"r²SCAN": 6.39, "r²SCAN+rVV10": 6.27, "PBEsol": 5.66, "HSE06": 7.5, "DD-PBE0": 10.58}}, "definitions": "A cell's barrier is the highest top on the lowest chain of hops found that takes the guest from its lowest site to a site at least 10 Å away, and counts from the lowest site. The search, in r²SCAN, pulled the guest from the low sites in many directions, ran elastic bands between some of them, converged the saddles that mattered, and relaxed to both sides of each. The other methods were run only at the first site and r²SCAN's one or two highest tops, so they can miss their own highest. It's that atom's own barrier, with no field and no other defect. The charge is the whole cell's, and the barrier has no correction for its images. The film's strain energy is that of its atoms as they stand, with the guest taken away, over the untouched film. Its lasting change compares the last site with the first, each emptied and relaxed. Two of the film's atoms count as bonded up to 0.33 Å over their covalent radii's sum, unless both are Si, Ge, B or P and they share two or more N, O or C neighbours. A bond is listed as broken or made only if their distance also changes by over 0.5 Å, and a metal's contacts with metals, Si or Ge aren't listed.", "this_charge's_mean_energy_over_the_stablest_at_mid-gap_eV": {"r²SCAN": 0.0, "HSE06": 0.0}, "mean_barrier_eV": {"r²SCAN": 1.77, "r²SCAN+rVV10": 1.77, "PBEsol": 1.88, "HSE06": 1.69, "DD-PBE0": 1.7}, "methods_spread_percent_of_r²SCAN's": 11, "methods_agree_on_the_cells'_order": false, "rates": {"about": "log₁₀ of the rate a second of such a move, from each method's mean barrier, with an assumed prefactor of 10¹³ a second, no field, and the film and the charge unchanged. An error of 0.2 eV is 1.5 powers of ten at 400 °C.", "100 °C": {"r²SCAN": -10.9, "r²SCAN+rVV10": -10.9, "PBEsol": -12.4, "HSE06": -9.8, "DD-PBE0": -10.0, "r²SCAN's_slowest_and_fastest_cells": [-11.7, -8.8]}, "400 °C": {"r²SCAN": -0.3, "r²SCAN+rVV10": -0.3, "PBEsol": -1.1, "HSE06": 0.3, "DD-PBE0": 0.3, "r²SCAN's_slowest_and_fastest_cells": [-0.7, 0.9]}}, "by_cell": {"cell 1": {"search": "12 paths that a learned potential proposed, 237 pulls (11 of them drawing together atoms of the film that had lost a bond) and 11 bands met 141 sites and 43 converged saddles, in 8,303 force calls, of which the last 3,846 gained little or nothing.", "barrier_eV": {"r²SCAN": 1.61, "r²SCAN+rVV10": 1.62, "PBEsol": 1.77, "HSE06": 1.55, "DD-PBE0": 1.39}, "r²SCAN": {"lowest_site": {"film's_bonds_changed": {"broken": {"Si–O": 1}}, "neighbours_Å": "O 1.95, O 2.19, Si 2.25", "guest's_Bader_charge_e": -0.18, "cell's_moment_μB": 0, "highest_filled_level": {"over_the_film's_valence_edge_eV": 2.32, "share_on_the_guest": 0.68}, "lowest_empty_level": {"over_the_film's_valence_edge_eV": 5.78, "share_on_the_guest": 0.42}, "film's_strain_energy_eV": 4.9, "atoms_within_3.6_Å_of_the_guest_xyz": "O 0.42 1.78 -0.68; O -0.59 -1.94 0.84; Si -1.83 1.04 0.79; Si -2.23 -1.65 0.99; O -2.49 -0.20 1.64; O 2.59 -0.86 -1.28; Si 1.11 2.14 -2.07; O -2.85 1.57 -0.38; O -1.61 2.22 1.88; O -2.98 -1.67 -0.43; Si 0.38 -3.27 1.11"}, "highest_top": {"distance_from_the_lowest_site_Å": 1.5, "film's_bonds_changed_since_then": {"made": {"Si–O": 1}}, "neighbours_Å": "O 1.97, Si 2.39, O 2.49", "guest's_Bader_charge_e": -0.07, "cell's_moment_μB": 0, "highest_filled_level": {"over_the_film's_valence_edge_eV": 2.53, "share_on_the_guest": 0.81}, "lowest_empty_level": {"over_the_film's_valence_edge_eV": 4.62, "share_on_the_guest": 0.58}, "film's_strain_energy_eV": 1.43, "atoms_within_3.6_Å_of_the_guest_xyz": "O 1.20 -0.51 -1.48; Si 1.88 1.04 -1.06; O -1.86 -1.58 0.48; O -1.49 2.49 -0.42; O 1.02 2.25 -1.72; Si -0.90 -2.78 0.96; O 0.23 -2.37 2.03; O -2.93 0.63 0.93; O 2.73 1.72 0.18; Si -0.54 2.67 -1.76; O -0.18 -3.36 -0.35; Si 1.51 -1.70 -2.55; Si -3.32 -0.91 0.71"}, "hops": [{"top_eV": 0.94, "top_is": "the highest point of a pull or a band, as no saddle converged", "neighbours_at_the_top_Å": "O 2.05, O 2.16, Si 2.28", "next_site_eV": 0.07, "neighbours_there_Å": "O 1.94, O 2.17, Si 2.23", "guest_moves_Å": 1.2, "film's_largest_move_Å": 1.2}, {"top_eV": 1.61, "neighbours_at_the_top_Å": "O 1.97, Si 2.39, O 2.49", "next_site_eV": 0.18, "neighbours_there_Å": "O 1.96, O 2.19, Si 2.24, O 2.61", "guest_moves_Å": 3.7, "film's_largest_move_Å": 1.6, "lesser_sites_passed": 4}, {"top_eV": 1.41, "neighbours_at_the_top_Å": "O 2.08, O 2.61", "next_site_eV": 0.37, "neighbours_there_Å": "O 2.01, O 2.14, Si 2.32", "guest_moves_Å": 3.0, "film's_largest_move_Å": 1.2, "lesser_sites_passed": 4}, {"top_eV": 1.57, "neighbours_at_the_top_Å": "O 2.06, O 2.59, Si 2.77", "next_site_eV": 0.92, "neighbours_there_Å": "O 2.09, O 2.15, Si 2.43", "guest_moves_Å": 1.6, "film's_largest_move_Å": 1.1}, {"top_eV": 1.59, "neighbours_at_the_top_Å": "O 2.06", "next_site_eV": 0.5, "neighbours_there_Å": "O 2.06, O 2.07, Si 2.20", "guest_moves_Å": 2.9, "film's_largest_move_Å": 0.7, "lesser_sites_passed": 3}, {"top_eV": 1.18, "neighbours_at_the_top_Å": "O 2.04, Si 2.22", "next_site_eV": 0.83, "neighbours_there_Å": "O 2.06, O 2.29, Si 2.37", "guest_moves_Å": 2.3, "film's_largest_move_Å": 0.6, "lesser_sites_passed": 1}], "film's_bonds_changed_at_the_end": {"made": {"Si–O": 1}}, "lasting_change_in_the_film_eV": 0.0}}, "cell 2": {"search": "567 pulls and 26 bands met 152 sites and 55 converged saddles, in 15,402 force calls, of which the last 3,846 gained little or nothing.", "barrier_eV": {"r²SCAN": 1.83, "r²SCAN+rVV10": 1.81, "PBEsol": 1.87, "HSE06": 1.84, "DD-PBE0": 2.06}, "r²SCAN": {"lowest_site": {"film's_bonds_changed": {"broken": {"Si–O": 1}}, "neighbours_Å": "O 1.96, O 2.15, Si 2.20", "guest's_Bader_charge_e": -0.22, "cell's_moment_μB": 0, "highest_filled_level": {"over_the_film's_valence_edge_eV": 2.21, "share_on_the_guest": 0.69}, "lowest_empty_level": {"over_the_film's_valence_edge_eV": 5.91, "share_on_the_guest": 0.39}, "film's_strain_energy_eV": 4.61, "atoms_within_3.6_Å_of_the_guest_xyz": "O 0.89 -1.50 -0.90; O -0.93 1.64 1.03; Si -0.72 -1.33 1.60; O 0.34 2.58 -1.07; Si 0.17 -1.72 -2.31; Si -1.03 2.73 -0.21; O 0.64 -1.76 2.36; O -1.54 -0.34 2.60; Si -1.33 1.25 2.60; O -1.44 -1.87 -2.19; O 2.77 1.62 -0.60; O 0.44 -0.42 -3.29; O -1.73 -2.56 1.31; O -2.28 2.44 -1.17; Si 1.89 2.95 -0.67"}, "highest_top": {"distance_from_the_lowest_site_Å": 6.2, "film's_bonds_changed_since_then": {"made": {"Si–O": 1}}, "neighbours_Å": "O 2.00, Si 2.34", "guest's_Bader_charge_e": -0.1, "cell's_moment_μB": 0, "highest_filled_level": {"over_the_film's_valence_edge_eV": 2.76, "share_on_the_guest": 0.85}, "lowest_empty_level": {"over_the_film's_valence_edge_eV": 4.71, "share_on_the_guest": 0.58}, "film's_strain_energy_eV": 1.67, "atoms_within_3.6_Å_of_the_guest_xyz": "O -0.28 1.88 0.61; Si 0.76 1.14 1.90; O 1.95 -0.01 2.09; O 2.22 -0.61 -1.74; Si -0.33 3.11 -0.50; O 0.44 -2.49 -1.98; O -0.65 -2.95 1.12; O -0.22 0.84 3.18; O -2.97 -0.42 1.38; Si 1.31 -1.40 -2.82; O -0.99 2.65 -1.90; O 0.24 -0.45 -3.51"}, "hops": [{"top_eV": 1.39, "neighbours_at_the_top_Å": "O 2.01, Si 2.29, O 2.33", "next_site_eV": 0.77, "neighbours_there_Å": "O 2.05, O 2.12", "guest_moves_Å": 2.7, "film's_largest_move_Å": 0.9, "lesser_sites_passed": 1}, {"top_eV": 1.7, "neighbours_at_the_top_Å": "O 2.16, O 2.42, Si 2.47", "next_site_eV": 1.24, "neighbours_there_Å": "O 2.09, O 2.13, Si 2.32", "guest_moves_Å": 2.4, "film's_largest_move_Å": 0.8, "lesser_sites_passed": 2}, {"top_eV": 1.78, "neighbours_at_the_top_Å": "O 1.98, Si 2.20, O 2.57", "next_site_eV": 0.76, "neighbours_there_Å": "O 2.01, O 2.09, Si 2.26", "guest_moves_Å": 2.4, "film's_largest_move_Å": 0.9}, {"top_eV": 1.83, "neighbours_at_the_top_Å": "O 2.00, Si 2.34", "next_site_eV": 0.77, "neighbours_there_Å": "O 2.01, O 2.09, Si 2.38", "guest_moves_Å": 2.8, "film's_largest_move_Å": 0.6, "lesser_sites_passed": 2}, {"top_eV": 1.63, "neighbours_at_the_top_Å": "O 1.97, Si 2.30, O 2.35", "next_site_eV": 1.06, "neighbours_there_Å": "O 1.99, O 2.17, Si 2.29", "guest_moves_Å": 1.4, "film's_largest_move_Å": 1.2, "lesser_sites_passed": 1}, {"top_eV": 1.7, "neighbours_at_the_top_Å": "O 2.15, O 2.35, Si 2.52", "next_site_eV": 0.78, "neighbours_there_Å": "O 2.00, O 2.09, Si 2.38", "guest_moves_Å": 3.6, "film's_largest_move_Å": 1.0, "lesser_sites_passed": 2}], "film's_bonds_changed_at_the_end": {"made": {"Si–O": 1}}, "lasting_change_in_the_film_eV": 0.0}}, "cell 3": {"search": "347 pulls and 18 bands met 138 sites and 41 converged saddles, in 11,609 force calls, of which the last 3,779 gained little or nothing.", "barrier_eV": {"r²SCAN": 1.8, "r²SCAN+rVV10": 1.83, "PBEsol": 1.99, "HSE06": 1.72, "DD-PBE0": 1.64}, "r²SCAN": {"lowest_site": {"film's_bonds_changed": {"broken": {"Si–O": 1}}, "neighbours_Å": "O 1.93, O 2.12, Si 2.26", "guest's_Bader_charge_e": -0.2, "cell's_moment_μB": 0, "highest_filled_level": {"over_the_film's_valence_edge_eV": 1.58, "share_on_the_guest": 0.48}, "lowest_empty_level": {"over_the_film's_valence_edge_eV": 5.32, "share_on_the_guest": 0.44}, "film's_strain_energy_eV": 5.19, "atoms_within_3.6_Å_of_the_guest_xyz": "O 0.89 0.49 -1.64; O -1.08 -0.78 1.65; Si 1.11 1.31 1.48; Si -0.09 -2.18 1.56; O 1.52 -2.01 1.74; Si 2.26 -0.23 -2.05; O -0.03 2.32 2.04; O -1.99 2.39 0.18; O 1.63 0.40 2.73; O -0.61 -3.15 0.37; O 2.35 2.19 0.94; O -3.38 0.19 -0.63; Si -1.59 2.56 1.72; O 2.02 -1.84 -2.21; Si -2.23 -0.18 2.72"}, "highest_top": {"distance_from_the_lowest_site_Å": 6.8, "film's_bonds_changed_since_then": {"made": {"Si–O": 1}}, "neighbours_Å": "O 2.16, Si 2.45, O 2.47", "guest's_Bader_charge_e": -0.07, "cell's_moment_μB": 0, "highest_filled_level": {"over_the_film's_valence_edge_eV": 2.25, "share_on_the_guest": 0.91}, "lowest_empty_level": {"over_the_film's_valence_edge_eV": 4.56, "share_on_the_guest": 0.52}, "film's_strain_energy_eV": 2.4, "atoms_within_3.6_Å_of_the_guest_xyz": "O 0.19 -0.28 2.13; Si -2.05 -1.32 -0.21; O 1.03 0.68 -2.14; O -2.04 -0.44 -1.66; O -1.48 -2.04 1.25; Si -0.19 -1.93 2.18; Si 0.03 1.03 3.13; O -0.93 2.09 2.38; Si 2.39 1.57 -1.78; O 1.16 -2.68 1.81; O 3.33 0.85 -0.69"}, "hops": [{"top_eV": 1.75, "neighbours_at_the_top_Å": "O 1.99, Si 2.31", "next_site_eV": 0.57, "neighbours_there_Å": "O 2.01, O 2.02, Si 2.37", "guest_moves_Å": 2.2, "film's_largest_move_Å": 1.3, "lesser_sites_passed": 2}, {"top_eV": 1.69, "neighbours_at_the_top_Å": "O 1.98, O 2.43", "next_site_eV": 0.97, "neighbours_there_Å": "O 2.00, O 2.16, Si 2.40", "guest_moves_Å": 2.3, "film's_largest_move_Å": 0.5, "lesser_sites_passed": 1}, {"top_eV": 1.79, "neighbours_at_the_top_Å": "O 1.98, Si 2.30", "next_site_eV": 0.75, "neighbours_there_Å": "O 2.09, O 2.11", "guest_moves_Å": 3.3, "film's_largest_move_Å": 0.5, "lesser_sites_passed": 1}, {"top_eV": 1.76, "neighbours_at_the_top_Å": "O 2.11", "next_site_eV": 0.51, "neighbours_there_Å": "O 2.02, O 2.12, Si 2.35", "guest_moves_Å": 2.5, "film's_largest_move_Å": 0.6, "lesser_sites_passed": 2}, {"top_eV": 1.8, "neighbours_at_the_top_Å": "O 2.16, Si 2.45, O 2.47", "next_site_eV": 0.47, "neighbours_there_Å": "O 1.94, O 2.16, Si 2.21", "guest_moves_Å": 1.9, "film's_largest_move_Å": 1.3, "lesser_sites_passed": 3}, {"top_eV": 1.29, "neighbours_at_the_top_Å": "O 1.95, Si 2.22", "next_site_eV": 0.77, "neighbours_there_Å": "O 1.97, O 2.19, Si 2.23", "guest_moves_Å": 1.4, "film's_largest_move_Å": 0.9}], "film's_bonds_changed_at_the_end": {"broken": {"Si–O": 1}, "made": {"Si–O": 1}}, "lasting_change_in_the_film_eV": 0.0}}, "cell 4": {"search": "400 pulls and 15 bands met 169 sites and 59 converged saddles, in 14,572 force calls, of which the last 3,758 gained little or nothing.", "barrier_eV": {"r²SCAN": 1.83, "r²SCAN+rVV10": 1.83, "PBEsol": 1.9, "HSE06": 1.65, "DD-PBE0": 1.7}, "r²SCAN": {"lowest_site": {"film's_bonds_changed": {"broken": {"Si–O": 1}}, "neighbours_Å": "O 1.98, O 2.09, Si 2.23", "guest's_Bader_charge_e": -0.25, "cell's_moment_μB": 0, "highest_filled_level": {"over_the_film's_valence_edge_eV": 2.07, "share_on_the_guest": 0.65}, "lowest_empty_level": {"over_the_film's_valence_edge_eV": 5.76, "share_on_the_guest": 0.42}, "film's_strain_energy_eV": 4.34, "atoms_within_3.6_Å_of_the_guest_xyz": "O -1.22 -0.02 1.56; O 1.45 -0.20 -1.49; Si -2.00 0.46 -0.86; Si -1.20 -1.59 1.91; O 0.35 -2.08 2.12; Si 1.64 1.27 -2.32; O -1.70 -2.60 0.74; O -1.90 0.89 -2.41; O -2.99 -0.84 -0.80; O -2.73 1.70 -0.12; O 1.46 2.57 -1.40; Si 1.69 -1.68 -2.25; O 2.85 -1.23 1.36; Si 1.79 -1.54 2.54; O 0.55 -2.77 -2.01"}, "highest_top": {"distance_from_the_lowest_site_Å": 9.7, "film's_bonds_changed_since_then": {"made": {"Si–O": 1}}, "neighbours_Å": "O 2.09, Si 2.83", "guest's_Bader_charge_e": 0.0, "cell's_moment_μB": 0, "highest_filled_level": {"over_the_film's_valence_edge_eV": 3.15, "share_on_the_guest": 0.88}, "lowest_empty_level": {"over_the_film's_valence_edge_eV": 4.88, "share_on_the_guest": 0.59}, "film's_strain_energy_eV": 0.65, "atoms_within_3.6_Å_of_the_guest_xyz": "O 0.57 0.12 2.01; O 1.14 -1.58 -1.86; Si 1.59 -2.30 -0.46; O 2.36 -1.42 0.72; O 0.10 1.55 -2.49; Si 2.16 -0.43 1.98; O 2.50 1.26 -1.26; Si 1.36 2.31 -1.76; Si -0.16 0.90 3.27; O 0.45 -3.40 -0.08"}, "hops": [{"top_eV": 1.29, "top_is": "the highest point of a pull or a band, as no saddle converged", "neighbours_at_the_top_Å": "O 2.06, O 2.32, Si 2.38", "next_site_eV": 0.7, "neighbours_there_Å": "O 2.05, O 2.10, Si 2.39", "guest_moves_Å": 1.4, "film's_largest_move_Å": 0.8}, {"top_eV": 1.74, "neighbours_at_the_top_Å": "O 2.12, Si 2.46, O 2.50, O 2.59", "next_site_eV": 1.11, "neighbours_there_Å": "O 2.08, O 2.13, Si 2.36", "guest_moves_Å": 1.5, "film's_largest_move_Å": 0.4}, {"top_eV": 1.47, "neighbours_at_the_top_Å": "O 2.06, O 2.32", "next_site_eV": 0.43, "neighbours_there_Å": "O 1.99, O 2.09, Si 2.26", "guest_moves_Å": 2.1, "film's_largest_move_Å": 0.6, "lesser_sites_passed": 1}, {"top_eV": 1.39, "neighbours_at_the_top_Å": "O 2.00, Si 2.26, O 2.39, O 2.59", "next_site_eV": 0.97, "neighbours_there_Å": "O 2.00, O 2.07, Si 2.23", "guest_moves_Å": 1.7, "film's_largest_move_Å": 1.5, "lesser_sites_passed": 1}, {"top_eV": 1.66, "neighbours_at_the_top_Å": "O 1.99, Si 2.19, O 2.38", "next_site_eV": 0.74, "neighbours_there_Å": "O 1.98, Si 2.18, O 2.23", "guest_moves_Å": 2.8, "film's_largest_move_Å": 1.9, "lesser_sites_passed": 1}, {"top_eV": 1.83, "neighbours_at_the_top_Å": "O 2.09, Si 2.83", "next_site_eV": 0.95, "neighbours_there_Å": "O 2.19, O 2.25, Si 2.33", "guest_moves_Å": 3.1, "film's_largest_move_Å": 0.9, "lesser_sites_passed": 2}], "film's_bonds_changed_at_the_end": {"made": {"Si–O": 1}}, "lasting_change_in_the_film_eV": 0.0}}}, "run_times": ["further relaxations at one charge, in r²SCAN at the searches' cutoff, in our DFT code, 4 runs (109 atoms): 69 to 85 s each on one H100.", "a stretch of the search for hops, in r²SCAN at the searches' cutoff, in our DFT code, 5 runs (109 atoms): 399 to 1,647 s each on one H100.", "searches for saddles and their ends with a learned potential, and not DFT, 2 runs (109 atoms): 504 to 526 s each on one shared H100.", "saddles from proposed paths, in r²SCAN at the searches' cutoff, in our DFT code (109 atoms): 140 s on one H100.", "bands that could complete a lower chain, in r²SCAN at the searches' cutoff, in our DFT code, 2 runs (109 atoms): 27 to 45 s each on one H100.", "single points in r²SCAN, with the search for lower states, in our DFT code, 12 runs (108 to 109 atoms): 229 to 636 s each on 8 vCPUs (AMD EPYC 9755).", "single points in r²SCAN, then r²SCAN+rVV10, then PBEsol, with the search for lower states, in our DFT code, 12 runs (109 atoms): 159 to 391 s each on 8 vCPUs (AMD EPYC 9755).", "single points in HSE06, then DD-PBE0, with the search for lower states, in our DFT code, 12 runs (109 atoms): 29 to 53 s each on one H100.", "relaxations of the film with the guest taken out, in r²SCAN at the searches' cutoff, in our DFT code, 4 runs (108 atoms): 162 to 237 s each on 4 vCPUs (AMD EPYC 9755)."]}